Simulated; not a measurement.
{"formula": "Ca2AgGa4Al3", "space_group": "P-4m2", "property": "optical response and colour of a metal", "method": {"name": "r²SCAN", "program": "dft", "known_error": "In our tests on 21 metals, its reflectance near 633 nm missed the measured one by 4 percentage points in the median, but by 19 to 28 in copper, TiN and AuAl₂, and in an earlier test by 38 in VN."}, "notes": ["The spectrum is that of independent particles, without local fields or spin–orbit coupling. The free electrons' damping isn't calculated, but taken as 0.1 eV. The transitions between bands are smeared by 0.1 eV, and their lifetimes, which would smooth peaks and dips, are left out.", "A reflectance is a flat surface's at normal incidence, and the colour is that of its mirror reflection in daylight. They and ε are means over polarisations. The film is free-standing and has that mean ε, and the sunlight is AM1.5G. The sphere is far smaller than the wavelength, and a value for a range is a mean over photon energy. The dip is the lowest clear local minimum from 390 to 750 nm, and its place is only rough.", "The lowest plasmon is taken as the first energy at which ε₁ rises through zero with an ε₂ under 2, or under 5 if that zero is sharp. The strongest peak of energy loss can lie far higher. Over 8 eV ε₁ often grazes zero, so the plasmon can be many eV wide, and another zero could have counted. Its energy hasn't been tested against measurement."], "structure": {"cell": {"a": 4.256, "c": 11.091}, "sites": [["Ca", "2g", 0, 0.5, 0.2491], ["Ag", "1a", 0, 0, 0], ["Ga", "1c", 0.5, 0.5, 0.5], ["Ga", "1d", 0, 0, 0.5], ["Ga", "2g", 0, 0.5, 0.8603], ["Al", "1b", 0.5, 0.5, 0], ["Al", "2g", 0, 0.5, 0.6358]], "relaxed_in": "r²SCAN", "starting_structure": "a calculated one from the Alexandria database"}, "values": {"unscreened_plasma_energy_of_free_electrons_eV": 4.79, "least_unscreened_plasma_energy_over_polarisations_eV": 2.24, "polarisation_of_plasmon_and_onset": "across c", "lowest_plasmon_eV": 13.26, "interband_onset_eV": null, "reflectance_percent": {"450 nm": 62, "550 nm": 54, "633 nm": 54, "650 nm": 56}, "permittivity_at_633_nm": {"ε1": 0.0, "ε2": 21}, "dip_in_reflectance": {"wavelength_nm": 570, "reflectance_percent": 53}, "interband_ε2": {"0.5 eV": 24, "0.75 eV": 29, "1 eV": 26, "1.25 eV": 27, "1.5 eV": 32, "2 eV": 21, "3 eV": 20, "5 eV": 5.2}, "colour_CIELAB": {"L*": 79, "a*": 0, "b*": -6, "C*": 6}, "sunlight_absorbed_by_an_opaque_piece_percent": 39, "daylight_through_a_10_nm_film_percent": 18, "width_of_hyperbolic_range_eV": 0.12, "absorption_of_a_small_sphere_in_water_um2_per_um3": {"400 to 700 nm": 11, "700 to 1350 nm": 4.7}, "mean_interband_ε2_from_800_to_2500_nm": 28}, "ground_state": {"method": "r²SCAN", "program": "dft", "energy_above_hull_meV_per_atom": 39, "magnetic_order": "none"}, "notes_on_the_results": {"notes": ["The free electrons' plasma energy is 4.79 eV (5.6 across c and 2.2 along c). The plasmon is given for light polarised across c, where the crystal conducts best. That polarisation's ε₁ first rises through zero at 1.37 eV, but with an ε₂ of 23 that is too damped to count as a plasmon. The lowest zero that is sharp, or has little loss, is the plasmon at 13.26 eV.", "Up to 8 eV, the mean ε₂ of the transitions between bands has local peaks of 33 at 1.6 eV and 29 at 2.4 eV. For light polarised across c, the ε₂ of the transitions between bands is already over 1 at 0.3 eV, the lowest energy that is looked at, so no onset is given. A clear window, in which it stays under 1 just above the plasmon, is looked for only where the plasmon lies under 5 eV.", "At 633 nm, depending on the polarisation, it reflects 52% across c and 59% along c, a contrast of 7 points.", "The absorption of a small sphere of it in water has no strong, clear peak between 0.5 and 5 eV, but rises to 87 μm² per μm³ by 5 eV. The sphere's plasmon needs ε₁ near −3.5 and a small ε₂.", "From 0.45 eV to 0.57 eV the crystal is hyperbolic: ε₁ is negative for one polarisation and positive for another, and in both larger in size than ε₂. The loss matters least at 0.51 eV, where ε is −99 + 46i across c and 36 + 32i along c. Its lower end is set by the positive ε₁, and just beyond it ε is 27 + 27i along c. Its upper end is set by the positive ε₁, and just beyond it ε is 38 + 39i along c."]}, "run_times": {"this_property": ["r²SCAN single point with independent-particle optics (10 atoms, 294 k-points, 147-point k-mesh for the optics, 119 bands, k·p interpolation between the k-points): 97 s on 4 vCPUs (AMD EPYC)."]}}